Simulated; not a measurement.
{"formula": "MnCo3Ga2", "space_group": "P-3m1", "property": "surface energy and work function", "of": {"face": "(0 0 0 1)", "terminations": ["Ga, with Co at 0.79 Å and Ga at 1.74 Å beneath it as cut", "Co, with Ga at 0.95 Å beneath it as cut"]}, "method": {"name": "r²SCAN on a slab", "program": "dft", "known_error": "In our r²SCAN tests on four faces of Fe and Ni, work functions were 0.25 to 1.0 eV too low, and Fe's mean surface energy matched measurement; other magnets' are untested."}, "notes": ["The slab was started in the crystal's magnetic order, and no other was tried at the face.", "The surface stress is rough: in our test on one face of a metal, it went from 0.8 to 1.9 N/m with the mesh and the thickness.", "The moments are sizes, for each element's outermost atoms, however deep those lie. Each is within a sphere whose radius is about 0.4 of its atom's shortest bond, so a change in that bond at the face changes the value by that alone.", "The cut breaks 42.6 Co–Ga (2.43 to 2.53 Å) and 21.3 Co–Co (2.81 Å) bonds per nm², for the two new faces together.", "The slab's two sides differ, so its energy and stress are their means, and any pair of numbers is in the order of the terminations.", "The slab is bare and stoichiometric. A learned potential (PET-OMat) chose its cut and starting positions, from which r²SCAN relaxed it, with its middle held. A reconstruction may have been missed, and no other thickness was tried.", "The remaining notes are on the crystal's structure and ground state.", "r²SCAN can give a metal moments that are too large, or that the real one lacks, and can choose the wrong order."], "caution": "Some of these results are doubtful; see the notes after them.", "values": {"mean_surface_energy_J_per_m2": 1.88, "work_function_eV": [4.94, 4.02], "mean_tensile_surface_stress_averaged_over_directions_N_per_m": 1.3, "outer_atoms_move_out_from_slab_middle_A": [{"Ga": 0.03}, {"Co": -0.18}], "moment_within_spheres_of_topmost_atoms_μB": [{"Co": 1.19, "Mn": 3.04}, {"Co": 1.87, "Mn": 3.14}], "their_moment_within_spheres_in_the_crystal_μB": [{"Co": 0.67, "Mn": 3.15}, {"Co": 0.67, "Mn": 3.15}]}, "structure": {"cell": {"a": 4.032, "c": 9.896}, "sites": [["Mn", "2d", "1/3", "2/3", 0.1651], ["Co", "2c", 0, 0, 0.2544], ["Co", "2d", "1/3", "2/3", 0.4201], ["Co", "2d", "1/3", "2/3", 0.9176], ["Ga", "1a", 0, 0, 0], ["Ga", "1b", 0, 0, 0.5], ["Ga", "2d", "1/3", "2/3", 0.6754]], "relaxed_in": "r²SCAN", "starting_structure": "a guess, made by putting other elements into another crystal's structure, and relaxing or resizing it with learned potentials", "slab": {"atoms": 24, "thickness_A": 19.8, "surface_cell": {"a": 4.03, "b": 4.03, "gamma": 120.0}}}, "ground_state": {"method": "r²SCAN", "program": "dft", "energy_above_hull_meV_per_atom": 0, "magnetic_order": "antiferromagnetic"}, "notes_on_the_results": {"notes": ["Those differ slightly, which adds to the error of any difference between the runs, and can by itself fail a check.", "Another cut of this face gives 1.81 J/m², as the mean of its two sides.", "Another cut of this face gives 2.0 J/m²."]}, "run_times": {"this_property": ["The learned potential PET-OMat, first guess at the structure, which DFT may not use (24 atoms): 12 s on 4 vCPUs (AMD EPYC).", "The learned potential PET-OMat, screening and relaxations of candidate slabs, 3 runs (at most 96 atoms): from 34 s (1 face) to 1.9 min (6 faces) on 16 vCPUs, summing to 4.2 min.", "r²SCAN relaxation in a fixed cell, 4 runs (spin-polarised, cell with vacuum): from 33 s (24 atoms, 81 k-points, 5 steps) to 20 min (96 atoms, 18 k-points, 7 steps) on 16 vCPUs (AMD EPYC), summing to 33 min.", "r²SCAN single point, 9 runs (spin-polarised): from 1.9 min (24 atoms, 196 k-points, cell with vacuum) to 23 min (96 atoms, 42 k-points, cell with vacuum) on 16 vCPUs, summing to 52 min.", "r²SCAN relaxation in a fixed cell (48 atoms, 54 k-points, spin-polarised, cell with vacuum, 6 steps): 77 min on 16 vCPUs (AMD EPYC).", "Together these used 44 vCPU-hours.", "These runs were for 5 cuts of its faces together."]}}